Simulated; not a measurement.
{"formula": "Hg4ZnTe5", "space_group": "R3m", "property": "surface energy and work function", "of": {"face": "(0 1 -1 2)", "terminations": ["Te, with Hg at 0.39 Å, Te at 0.76 Å, Hg at 1.16 Å and Te at 1.59 Å beneath it as cut", "Hg, with Te at 0.39 Å, Hg at 0.77 Å, Te at 1.16 Å and Zn at 1.56 Å beneath it as cut"]}, "method": {"name": "r²SCAN+rVV10 on a slab", "program": "dft", "known_error": "In our r²SCAN tests, work functions were 0.2 eV too low on average and up to 0.7 (37 faces of 16 crystals), and five elements' mean surface energies within 21% of measurement; compounds' are untested."}, "notes": ["The surface stress is rough: in our test on one face of a metal, it went from 0.8 to 1.9 N/m with the mesh and the thickness.", "The cut breaks 5.8 Hg–Te (2.81 Å) and 1.2 Zn–Te (2.73 Å) bonds per nm², for the two new faces together.", "The slab's two sides differ, so its energy and stress are their means, and any pair of numbers is in the order of the terminations.", "The slab is bare and stoichiometric. A learned potential (PET-OMat) chose its cut and starting positions, from which r²SCAN+rVV10 relaxed it, with its middle held. A reconstruction may have been missed, and no other thickness was tried.", "The values leave out spin–orbit coupling."], "caution": "Some of these results are doubtful; see the notes after them.", "values": {"mean_surface_energy_J_per_m2": 0.4, "work_function_eV": [5.31, 4.04], "mean_tensile_surface_stress_averaged_over_directions_N_per_m": 0.1, "outer_atoms_move_out_from_slab_middle_A": [{"Te": 0.32}, {"Hg": -0.39}]}, "structure": {"cell": {"a": 4.548, "c": 55.91}, "sites": [["Hg", "3a", 0, 0, 0], ["Hg", "3a", 0, 0, 0.1967], ["Hg", "3a", 0, 0, 0.4015], ["Hg", "3a", 0, 0, 0.5984], ["Zn", "3a", 0, 0, 0.7998], ["Te", "3a", 0, 0, 0.1462], ["Te", "3a", 0, 0, 0.3513], ["Te", "3a", 0, 0, 0.5482], ["Te", "3a", 0, 0, 0.7527], ["Te", "3a", 0, 0, 0.9497]], "relaxed_in": "r²SCAN+rVV10", "starting_structure": "a calculated one from the Materials Project", "slab": {"atoms": 30, "thickness_A": 11.7, "surface_cell": {"a": 4.55, "b": 18.82, "gamma": 90.0}}}, "ground_state": {"method": "r²SCAN+rVV10", "program": "dft", "energy_above_hull_meV_per_atom": 14, "magnetic_order": "none"}, "notes_on_the_results": {"notes": ["Relaxing forms new Hg–Te bonds of 2.92 Å in place of severed ones.", "It moves Hg atoms by up to 2.4 Å, so the values are of a face that has rearranged, and may no longer end as it was cut.", "Another cut of this face gives 0.44 J/m², as the mean of its two sides.", "The remaining notes are on the crystal's structure and ground state.", "The ground state's bands, in r²SCAN+rVV10, touch or overlap only slightly, and that functional can close a real gap."]}, "run_times": {"this_property": ["The learned potential PET-OMat, first guess at the structure, which DFT may not use (10 atoms): 7 s on 4 vCPUs (AMD EPYC).", "The learned potential PET-OMat, screening and relaxations of candidate slabs, 3 runs (at most 112 atoms): from 1.9 min (1 face) to 3.8 min (14 faces) on 16 vCPUs, summing to 8.3 min.", "r²SCAN+rVV10 relaxation in a fixed cell (50 atoms, 10 k-points, cell with vacuum, 5 steps): 8 s on one H100 GPU.", "r²SCAN+rVV10 single point (50 atoms, 21 k-points, cell with vacuum): 3.0 min on 16 vCPUs (Intel Xeon).", "r²SCAN+rVV10 single point (10 atoms, 609 k-points): 2.8 min on 4 vCPUs (Intel Xeon 6975P-C).", "r²SCAN+rVV10 single point with band energies (50 atoms, 21 k-points, bands at 11 k-points, cell with vacuum): 9 s on one H100 GPU.", "r²SCAN+rVV10 relaxation in a fixed cell, 4 runs (cell with vacuum): from 2.6 min (30 atoms, 16 k-points, 7 steps) to 14 min (60 atoms, 8 k-points, 14 steps) on 16 vCPUs (Intel Xeon), summing to 26 min.", "r²SCAN+rVV10 single point, 8 runs: from 54 s (10 atoms, 612 k-points) to 9.9 min (60 atoms, 18 k-points, cell with vacuum) on 16 vCPUs, summing to 27 min.", "r²SCAN+rVV10 single point with band energies (60 atoms, 18 k-points, bands at 10 k-points, cell with vacuum): 7.8 min on 16 vCPUs (Intel Xeon).", "Together these used 19 vCPU-hours and 17 s of an H100.", "These runs were for 5 cuts of its faces together."]}}